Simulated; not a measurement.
{"formula": "Cs", "space_group": "Im-3m", "property": "relaxed structure and ground state", "method": {"name": "r²SCANh", "program": "dft", "in_general": "The crystal is relaxed with density functional theory in a plane-wave PAW code, using r²SCANh, a hybrid of r²SCAN with a tenth of exact exchange, with spin. DFT starts from a learned potential's guess (PET-MAD or PET-OMat) where that lies near the starting structure, and from the starting structure too where the guess goes far. A few collinear magnetic orders are tried wherever a moment survives, and the relaxation keeps the starting symmetry unless such an order lowers it. All this is at 0 K, for perfectly ordered crystals, without zero-point energy, spin–orbit coupling, a Hubbard U or long-range dispersion forces. Here r²SCAN relaxes each crystal first and searches its magnetic orders. r²SCANh then relaxes it again on a coarser k-mesh, and its energy is corrected to the usual mesh by the change that r²SCAN shows between the two. That leaves an error of about 2 meV per atom in an insulator, and up to 20 in a metal. Where both functionals give a crystal no moments and a gap of over 0.15 eV, and r²SCAN shows that the coarser mesh displaces its structure, that is corrected in the same way."}, "notes": ["r²SCANh began from r²SCAN's result, and ran on a coarser k-mesh. Its energy is corrected to the usual mesh by the change that r²SCAN shows between the two, which in a metal leaves it uncertain by 5 to 20 meV per atom."], "structure": {"cell": {"a": 6.276}, "sites": [["Cs", "2a", 0, 0, 0]], "relaxed_in": "r²SCANh", "starting_structure": "a measured one from the Crystallography Open Database", "before_relaxation": {"space_group": "Im-3m", "cell": {"a": 6.067}, "sites": [["Cs", "2a", 0, 0, 0]]}}, "values": {"volume_Å3_per_atom": 123.58, "density_g_per_cm3": 1.79, "formation_energy_eV_per_atom": 0.0, "band_gap_eV": 0.0, "magnetic_order": "none"}, "measured": ["Measured at 78 K: a = 6.067 Å (Barrett, Acta Crystallographica, 1956; COD 9011011). The relaxed volume is 10.7% larger."], "notes_on_the_results": {"notes": ["Relaxed Cs: space group Im-3m, 1 atom in the primitive cell, 123.58 Å³ per atom, 1.79 g/cm³", "Neighbours: Cs has 8 Cs at 5.43 Å [cube].", "Formation energy: 0.000 eV per atom, from bcc Cs (space group Im-3m).", "Magnetism: no moments.", "r²SCAN had relaxed the crystal to 123.58 Å³ per atom.", "Band gap (r²SCANh): none, so it is a metal."]}, "run_times": {"this_calculation": ["r²SCAN single point, 3 runs (1 atom): from 3 s (7×7×7 k-mesh) to 5 s (12×12×12 k-mesh) on 4 vCPUs (AMD EPYC), summing to 12 s.", "r²SCAN relaxation, 3 runs (1 atom): from 6 s (12×12×12 k-mesh, 2 steps) to 23 s (10×10×10 k-mesh, spin-polarised, 6 steps) on 4 vCPUs (AMD EPYC), summing to 51 s.", "r²SCANh relaxation (1 atom, 7×7×7 k-mesh, 2 steps): 24 s on 16 vCPUs (AMD EPYC).", "Together these used 11 vCPU-minutes."]}}